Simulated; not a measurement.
{"formula": "Zn2SnSe4", "space_group": "I-4", "property": "dielectric response", "method": {"name": "r²SCAN perturbation theory for the field, and r²SCAN+rVV10 finite displacements for the vibrations, at 0 K", "program": "dft", "known_error": "In our tests against measurements, in r²SCAN, electronic permittivities of main-group and closed-shell compounds were typically 4% too high (65 crystals), and static ones under 20 were 4% off (85, mostly measured at room temperature)."}, "notes": ["In our tests on crystals that have gaps under 1.5 eV and no Pb or Bi, the electronic permittivity was up to 40% off.", "The indices and the reflectance, at normal incidence, hold well below the gap and above the vibrations, and the polarisability is by Clausius and Mossotti's relation. A single permittivity is a mean over directions, and the single index and the reflectance follow from the mean electronic permittivity. The principal indices are listed lowest first, and the birefringence is their spread.", "Tensors have x along a and y in the plane of a and b, and a Born tensor is that of the atom at its site's listed position, with a row for each direction of the field. An element's sites are numbered in the structure's order.", "The listed frequencies are harmonic, at Γ and transverse, with each degenerate set given once. Stability away from Γ wasn't calculated.", "The static permittivity is for a cell that keeps its shape, so it leaves out any part from a piezoelectric strain.", "The values leave out spin–orbit coupling.", "The remaining notes are on the crystal's structure and ground state.", "The gap in r²SCAN+rVV10 is typically 20 to 30% too narrow, by our tests.", "With spin–orbit coupling a gap in r²SCAN+rVV10 is usually too narrow, so it needn't be nearer the real one than the gap without."], "caution": "Some of these results are doubtful; see the notes after them.", "values": {"static_permittivity": 10.4, "electronic_permittivity": 7.25, "ionic_permittivity": 3.15, "refractive_index": 2.69, "principal_refractive_indices": [2.69, 2.69, 2.698], "birefringence": 0.008, "reflectance_below_the_gap": 0.21, "electronic_polarisability_Å3_per_formula_unit": 28.3, "static_permittivity_tensor": [[10.4, 0, 0], [0, 10.4, 0], [0, 0, 10.5]], "electronic_permittivity_tensor": [[7.24, 0, 0], [0, 7.24, 0], [0, 0, 7.28]], "born_charges_e": [{"site": "Zn1", "mean": 2.11, "tensor": [[2.27, 0.24, 0], [-0.24, 2.27, 0], [0, 0, 1.8]]}, {"site": "Zn2", "mean": 2.04, "tensor": [[1.87, 0.27, 0], [-0.27, 1.87, 0], [0, 0, 2.39]]}, {"site": "Sn", "mean": 3.01, "tensor": [[3.07, -0.47, 0], [0.47, 3.07, 0], [0, 0, 2.89]]}, {"site": "Se", "mean": -1.79, "tensor": [[-1.67, -0.55, 0.36], [-0.53, -1.94, -0.34], [0.37, -0.31, -1.77]]}], "infrared_active_frequencies_cm-1": [71, 81, 96, 106, 185, 191, 209, 220, 227, 246], "permittivity_that_each_adds": [0.26, 0.11, 0.02, 0.29, 0.89, 0.29, 0.45, 0.2, 0.46, 0.18], "other_optical_frequencies_cm-1": [136, 182, 200], "highest_polar_longitudinal_frequency_cm-1": 260}, "structure": {"cell": {"a": 5.586, "c": 11.244}, "sites": [["Zn", "2a", 0, 0, 0], ["Zn", "2c", 0, 0.5, 0.25], ["Sn", "2b", 0, 0, 0.5], ["Se", "8g", 0.2277, 0.2586, 0.8634]], "relaxed_in": "r²SCAN+rVV10", "starting_structure": "a calculated one from the Alexandria database"}, "ground_state": {"method": "r²SCAN+rVV10", "program": "dft", "energy_above_hull_meV_per_atom": 27, "magnetic_order": "none"}, "notes_on_the_results": {"notes": ["The least direct gap is only 1.25 eV in r²SCAN+rVV10, whose gaps are usually too narrow, so the electronic permittivity and the figures that grow with it may be too large. In our tests r²SCAN's ε∞ was 7% above measurement in GaAs, but 29% in Cu₂O, whose band edge has d states.", "Of the 3.15 that the ions add to the mean permittivity, 0.89 comes from the vibration at 185 cm⁻¹ (kinetic energy 61% Zn and 38% Se), 0.46 from that at 227 cm⁻¹ (58% Se and 42% Sn) and 0.45 from that at 209 cm⁻¹ (52% Zn and 46% Se). The lowest vibration that adds 0.1 or more is at 71 cm⁻¹ (53% Se, 34% Zn and 13% Sn), and adds 0.26. The polar vibrations' mean frequency, weighted by what each adds and taken over inverse squares, is 142 cm⁻¹.", "The lowest optical vibration's kinetic energy is 53% Se, 34% Zn and 13% Sn, and the highest one's 51% Se and 46% Sn."]}, "run_times": {"this_property": ["r²SCAN+rVV10 finite-difference Γ-point phonons with their ground state (7 atoms, 128 k-points): 71 s on 16 vCPUs (Intel Xeon).", "r²SCAN DFPT permittivity and Born charges with their ground state (7 atoms, 128 k-points, further k-points of its own for the field's response): 29 s on 16 vCPUs (AMD EPYC).", "Together these used 27 vCPU-minutes."]}}